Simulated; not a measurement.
{"material": "amorphous In₇₈Ga₂₂ oxide", "nominal_atomic_percent": {"Ga": 8.8, "In": 31.2, "O": 60.0}, "how_its_cells_were_made": "The learned potential PET-MAD-S 1.6 cooled 6 melts of about 100 atoms (starting temperature 3300 to 4200 K) at 72 to 680 K/ps, with its pressure corrected to DFT's, to 45% of their starting temperature, and then to 300 K in a few ps. VASP, in r²SCAN+rVV10 without spin, then relaxed each glass's atoms and volume at 0 K. Springs kept the hot anions from pairing. So fast a quench leaves more disorder than a real glass has, and the composition may really crystallise or unmix.", "cell": "Number 3 of 6. One cell's values scatter about the glass's.", "atoms_in_the_cell": {"Ga": 9, "In": 31, "O": 60}, "structure": {"method": "A learned potential's quench, last relaxed in r²SCAN+rVV10 by our DFT code.", "cubic_cell_side_angstrom": 10.841, "positions_angstrom": {"Ga": [[0.23, 0.3, 10.01], [8.92, 7.74, 5.2], [2.38, 7.97, 3.61], [8.22, 10.47, 3.77], [8.74, 10.56, 0.99], [4.11, 8.32, 8.21], [8.53, 2.16, 5.71], [5.82, 4.62, 2.15], [7.23, 4.99, 10.0]], "In": [[2.84, 10.66, 5.36], [1.7, 8.59, 0.45], [7.74, 7.29, 2.02], [6.01, 2.48, 7.83], [8.9, 10.13, 7.17], [8.82, 2.0, 9.07], [0.86, 3.21, 10.35], [10.84, 9.54, 3.05], [2.44, 0.81, 1.88], [1.63, 6.01, 9.4], [10.59, 5.79, 2.01], [0.79, 2.2, 7.17], [5.91, 10.08, 5.54], [1.14, 7.97, 7.05], [3.52, 2.78, 5.34], [4.16, 3.16, 10.48], [6.25, 10.32, 9.43], [8.48, 2.64, 1.33], [5.75, 1.85, 3.35], [0.2, 2.42, 3.64], [4.88, 9.7, 2.37], [9.43, 7.85, 9.76], [5.2, 6.98, 4.54], [3.06, 0.26, 8.81], [0.91, 5.25, 5.43], [2.89, 4.56, 2.4], [6.9, 7.32, 7.48], [4.28, 5.22, 7.85], [4.87, 6.9, 0.23], [9.38, 4.93, 7.48], [8.27, 4.83, 4.33]], "O": [[2.47, 2.79, 0.96], [8.74, 0.93, 2.51], [9.93, 4.21, 5.47], [8.21, 6.1, 8.87], [9.27, 6.81, 0.7], [6.7, 5.76, 0.74], [2.87, 7.0, 0.01], [9.52, 9.48, 4.63], [5.59, 9.24, 7.4], [4.49, 0.85, 1.9], [1.09, 4.56, 3.34], [1.52, 9.47, 4.47], [2.68, 9.45, 7.37], [2.84, 9.33, 2.13], [7.86, 0.35, 5.63], [9.86, 8.3, 6.85], [4.36, 4.84, 0.98], [0.73, 5.09, 0.29], [9.55, 3.87, 2.62], [7.41, 2.89, 4.45], [8.28, 3.56, 10.33], [4.75, 0.98, 5.17], [1.95, 3.74, 6.25], [10.32, 1.62, 5.5], [10.46, 3.39, 8.5], [5.29, 6.42, 6.45], [8.23, 6.17, 6.13], [2.64, 1.22, 6.84], [0.44, 0.62, 2.36], [4.32, 8.98, 4.45], [7.07, 8.3, 5.16], [4.32, 9.52, 9.7], [6.59, 5.83, 3.36], [10.18, 0.46, 8.28], [3.6, 6.57, 3.19], [0.65, 7.94, 9.42], [5.94, 8.25, 1.41], [1.48, 1.61, 9.16], [2.85, 4.27, 9.21], [10.08, 9.75, 10.83], [10.14, 1.74, 0.01], [2.24, 1.72, 3.98], [6.42, 10.62, 3.48], [5.75, 4.14, 9.23], [7.9, 8.9, 8.72], [8.61, 9.21, 2.26], [9.22, 6.66, 3.61], [4.86, 3.61, 6.65], [4.72, 1.5, 9.3], [5.36, 6.96, 9.03], [2.92, 6.9, 7.9], [7.48, 0.48, 10.81], [8.05, 3.11, 7.27], [6.47, 2.99, 1.72], [7.24, 0.8, 8.13], [4.5, 3.69, 3.52], [0.83, 7.72, 2.29], [1.64, 7.09, 5.17], [1.88, 10.56, 10.69], [0.4, 5.94, 7.52]]}}, "density": {"method": "The volume that VASP's r²SCAN+rVV10 gave after the learned potential's quench.", "known_error": "It was 4% from the measured density (root mean square) in 45 oxide glasses and dense films.", "g_per_cm3": 6.71}, "thermal_conductivity": {"method": "Calculated by the harmonic theory of Allen and Feldman, in r²SCAN+rVV10 without spin, by our plane-wave PAW DFT code. That relaxed the cell's atoms again at its volume, to 0.003 eV/Å, and found its force constants by perturbation theory, at 500 eV and Γ. They were interpolated to 4×4×4 wavevectors, with the long-ranged forces of the Born charges. A mode's diffusivity sums its couplings to the others by the heat flux, and we gave that sum's delta function a Gaussian's standard deviation of 1 meV, which is four spacings of the lower half of the modes. The modes have Bose–Einstein statistics, and the structure is frozen at every temperature. Anharmonicity, the long free paths of sound waves, any electrons' heat and a film's interfaces are left out.", "known_error": "It usually reads low, and it failed its check on films. For about 55 bulk oxide glasses at room temperature, it gave a median 0.8 of the measured value, and 0.65 to 1.1 for eight in ten. About a quarter of those were measured as diffusivities, which we multiplied by our own heat capacities. For 19 oxide and nitride films the median was 0.8 too, but that range was 0.5 to 1.6, and it predicted the changes between one laboratory's films no better than assuming none. In–Zn and In–Ga–Zn oxides read 0.45 to 0.75, and no oxide of Hf or Zr could be checked. Other temperatures are nearly unchecked, and the cold values can be much lower still, as Si₃N₄'s was at 100 K.", "at_300_k_w_per_m_k": 0.82, "along_x_y_and_z_at_300_k_w_per_m_k": [0.86, 0.865, 0.734], "by_temperature_w_per_m_k": {"100 K": 0.458, "150 K": 0.604, "200 K": 0.705, "250 K": 0.773, "300 K": 0.82, "400 K": 0.875, "500 K": 0.905, "600 K": 0.923}}, "dielectric_response": {"method": "Perturbation theory in r²SCAN+rVV10 by our DFT code, on a shifted 2×2×2 mesh, with the ions' part from the harmonic modes at Γ. One soft mode can dominate that part in a cell.", "known_error": "These weren't themselves checked against measurements. In 356 oxide cells both constants were a median 2% above those of a method in VASP, whose static constant erred by about 25% against measured oxides. That one was 1.6 to 1.8 times too high for five of nine films with much La or Zr, and only 0.4 to 0.6 of the four highest measured constants, those of Nb₂O₅, SrTa₂O₆, LaLuO₃ and a bismuth borate.", "electronic_dielectric_constant": 4.46, "static_dielectric_constant": 18.4, "mean_born_charges_e": {"Ga": 2.99, "In": 3.29, "O": -2.15}}, "notes_on_the_results": {"remarks": ["2 of the 6 melts showed Bragg peaks at first, and ended amorphous only when cooled again, faster."]}, "run_times": ["r²SCAN+rVV10 relaxation, perturbation theory with a field and Allen–Feldman sums in our DFT code (100 atoms): 675 s on 16 vCPUs (AMD EPYC)."]}